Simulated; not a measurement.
{"formula": "Rb4TlNp3Se8", "space_group": "R-3m", "property": "electric field gradients and quadrupole couplings", "method": {"name": "r²SCAN+rVV10", "program": "dft", "known_error": "In our tests on 74 crystals, none a known magnet or with a U, 83 quadrupole couplings lay typically 10% from the measured ones, but small ones can be far off, and in four salts with nearly degenerate d orbitals Fe's Mössbauer splittings were mostly 1.6 to 3 times too large."}, "notes": ["The gradients are for atoms at rest. Vzz is the tensor's principal value of largest size. A coupling is the size of eQVzz/h, for the isotope's tabulated quadrupole moment Q (Stone, IAEA, INDC(NDS)-0833, 2021). A site's number counts its element's sites in the structure's order.", "Spin–orbit coupling is left out, which can move the gradients at and beside Tl and Np. In our tests it moved some heavy elements' by next to nothing, and Bi's in Bi₂Se₃ by over half.", "We haven't compared a gradient at Tl with measurement, so the known error doesn't cover it.", "The gradients are those of the magnetic state, whose order, uneven filling of the orbitals or slight distortion can give a site a gradient or an asymmetry that the structure's symmetry forbids. Where it makes a site's atoms differ, the largest is given. An NQR line leaves out the hyperfine field of that order, which would split it.", "The remaining notes are on the crystal's structure and ground state.", "A partly filled 5f shell has several states in r²SCAN, and a calculation can end in one that is up to 0.1 eV per atom above the lowest, with another gap and another ranking of the magnetic orders.", "The ground state's moments on neptunium are the spins alone, without the orbital moments that spin–orbit coupling brings. The real moments on neptunium, and their order, may be quite different, or they may vanish.", "r²SCAN+rVV10 can give a metal moments that are too large, or that the real one lacks, and can choose the wrong order."], "caution": "Some of these results are doubtful; see the notes after them.", "structure": {"cell": {"a": 8.692, "c": 23.454}, "sites": [["Rb", "3a", 0, 0, 0], ["Rb", "9e", 0.5, 0, 0], ["Tl", "3b", 0, 0, 0.5], ["Np", "9d", 0.5, 0, 0.5], ["Se", "6c", 0, 0, 0.2332], ["Se", "18h", 0.1574, 0.8426, 0.1005]], "relaxed_in": "r²SCAN+rVV10", "starting_structure": "a calculated one from the Alexandria database"}, "values": {"sites": {"Rb1": {"Vzz_1e21_V_per_m2": -5.93, "asymmetry": 0.0, "Vzz_axis": "along c", "isotope": "87Rb", "quadrupole_coupling_size_MHz": 19.1, "highest_NQR_line_MHz": 9.57}, "Rb2": {"Vzz_1e21_V_per_m2": -4.18, "asymmetry": 0.24, "Vzz_axis": "at 42° to its shortest bond (to Se)", "isotope": "87Rb", "quadrupole_coupling_size_MHz": 13.5, "highest_NQR_line_MHz": 6.81}, "Tl": {"Vzz_1e21_V_per_m2": 3.05, "asymmetry": 0.0}, "Np": {"Vzz_1e21_V_per_m2": null}, "Se1": {"Vzz_1e21_V_per_m2": -1.87, "asymmetry": 0.0}, "Se2": {"Vzz_1e21_V_per_m2": 5.52, "asymmetry": 0.39}}}, "ground_state": {"method": "r²SCAN+rVV10", "program": "dft", "energy_above_hull_meV_per_atom": 16, "magnetic_order": "antiferromagnetic", "kind_of_order_is_decided_in_this_method": false}, "notes_on_the_results": {"notes": ["In 10²¹ V/m², Vzz comes out as +18.1 (asymmetry 0.16) at Np. That isn't given as a value, since the f shell may be partly filled, and this calculation can't be relied on for which of its orbitals are filled.", "At Tl, Se1 and Se2, a coarser mesh of k-points may change the gradient by up to a quarter, or by 0.04 × 10²¹ V/m² where it is small.", "The remaining notes are on the crystal's structure and ground state.", "The magnetic order is undecided, since the states that were compared may fill their orbitals differently.", "The ground state's Fermi level lies about 0.4 eV below a gap of about 0.8 eV, with 4 holes between them for every 32 atoms. r²SCAN puts the filled 5f levels of neptunium too high and the empty ones too low, which can close a gap.", "Spin–orbit coupling takes the ground state's density of states at the Fermi level from 0.30 to 0.36 per eV per atom."]}, "run_times": {"this_property": ["r²SCAN+rVV10 single point with electric field gradients, 2 runs (32 atoms, spin-polarised): 5.1 min (50 k-points) and 8.2 min (108 k-points) on 16 vCPUs (Intel Xeon)."]}}